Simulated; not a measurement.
{"formula": "MgBe2S3", "space_group": "Cc", "property": "point defect", "of": {"defect": "Mg vacancy"}, "method": {"name": "HSE06 supercell at one k-point, with the atoms held where r²SCAN left them after a search in PBEsol, and corrected for its size", "program": "VASP 6.6.1, with our DFT code for the band gap and the permittivities, and pydefect 0.10.1 for the correction", "known_error": "This sort of defect wasn't checked systematically, but donors' levels deeper than 0.1 eV were 0.3 eV from measured ones on average, and anion vacancies' 0.5 eV; it binds localised holes less deeply than our study in r²SCAN, by up to 2 eV in the widest gaps."}, "notes": ["Charges from +4 to −2 were calculated, in a supercell of 48 atoms whose images lie 9.5 Å apart. There, at one mean-value k-point, away from Γ, VASP relaxed 40 defect structures with PBEsol, and then, with r²SCAN, the best at each charge that the defect held. A relaxation stops, often at its first step in the second functional, once it is predicted to gain under 4 meV more in the first or 8 meV in the second, and that gain is counted. One that runs out of steps may have up to 50 meV left. The size correction (after Kumagai and Oba) uses a static permittivity of 7.2 to 7.5 by axis.", "At a charge of 0 or above, the vacancy's holes can bond the anions around it in many ways. So further starting structures brought those anions together, or moved one towards the empty site. The most promising new structures, if any, were also relaxed in r²SCAN, and count where it finds them clearly lower. A still lower one isn't ruled out.", "Only the nearest neighbours are listed, so longer bonds may be left out.", "The remaining notes are on the crystal's structure and ground state.", "The gap in r²SCAN is typically 20 to 30% too narrow, by our tests."], "caution": "Some of these results are doubtful; see the notes after them.", "values": {"host_band_gap_eV": 4.12, "stable_charges": null, "transition_levels": [{"charges": "+2/0", "above_valence_band_eV": null, "below_conduction_band_eV": null}, {"charges": "0/-2", "above_valence_band_eV": 1.66, "below_conduction_band_eV": 2.46}]}, "structure": {"cell": {"a": 6.264, "b": 10.977, "c": 6.203, "beta": 108.31}, "sites": [["Mg", "4a", 0, 0.0883, 0], ["Be", "4a", 0.0028, 0.4168, 0.994], ["Be", "4a", 0.4956, 0.243, 0.9931], ["S", "4a", 0.3538, 0.3978, 0.0944], ["S", "4a", 0.3583, 0.2302, 0.627], ["S", "4a", 0.4072, 0.0803, 0.1303]], "relaxed_in": "r²SCAN", "starting_structure": "a calculated one from the Alexandria database"}, "ground_state": {"method": "r²SCAN", "program": "our DFT code", "energy_above_hull_meV_per_atom": 66, "magnetic_order": "none"}, "notes_on_the_results": {"notes": ["VASP then ran HSE06 on five of the defect's structures and on the perfect cell, with the atoms held. Those are the states that were stable in r²SCAN or might become so, and the hybrid hasn't tested any other charge. The valence-band top is the perfect cell's highest level, moved by r²SCAN's step from its k-point to the true top, and the gap of 4.1 eV is HSE06's by our DFT code.", "As the Fermi level rises through the gap, the defect's charge seems to go from +2 to 0, then −2. (+2/0) isn't settled: at a charge of +1, no state was found that holds its electron, but with a calculated band mass of 0.4 free-electron masses that would be bound too tightly for a hydrogen-like model. Whatever that state's energy, the charges +2 and 0 cross 0.83 eV above the valence-band top and 3.29 eV below the conduction-band bottom. The charge of 0 may not be stable at all, since the state at a charge of +1 may lie lower. (0/−2) lies 1.66 eV above the valence-band top and 2.46 eV below the conduction-band bottom. It takes more than one electron at once, but there the charge −1 lies 0.07 eV higher, so near that a negative U isn't shown.", "Counting from the valence-band top, the study from r²SCAN's energies, in the same gap, has (+2/0) unsettled at 0.81 eV; (0/−1) unsettled at 1.16 eV; (−1/−2) at 2.09 eV. That study's energy at a charge of −1 isn't plain r²SCAN's, whose self-interaction tends to spread a carrier. The trapped hole's energy is taken from its orbital, as calculated in the same structure without that carrier.", "At a charge of −2, its 4 nearest S (at first 2.40 to 2.43 Å away) move about 0.05 Å inwards. At a charge of 0, one S atom nearby moves 1.0 Å, and then has 1 S at 2.15 Å and 2 Be at 2.25 Å, while one other S atom moves 0.7 Å. At a charge of +2, one S atom nearby moves 2.3 Å, into the empty site, and then has 2 S at 2.10 Å.", "At a charge of +2, HSE06 leaves a force of 0.7 eV/Å, net of any in the perfect cell, on an atom, so that state might gain up to some tenths of an eV by relaxing. With self-interaction taken out, the study in r²SCAN traps a hole 2.09 eV from the valence-band top, at a charge of −1. Methods can differ by half an eV or more on such a carrier, even on one structure.", "HSE06 often makes so wide a gap too narrow, by a few tenths of an eV or, in the widest, by over 2 eV, so levels may lie further from one edge or both than is given, and one just inside the true gap may be missed."]}, "run_times": {"this_property": ["Our DFT code, r²SCAN single point (12 atoms, 60 k-points): 6 s on 4 vCPUs (AMD EPYC).", "Our DFT code, HSE06 single point with band energies (12 atoms, 3×3×3 k-mesh, bands at 2 k-points): 29 s on 16 vCPUs (AMD EPYC).", "Our DFT code, r²SCAN single point with band energies (12 atoms, 108 k-points, bands at 4 k-points): 7 s on 16 vCPUs (Intel Xeon).", "Our DFT code, r²SCAN DFPT Γ-point phonons, permittivity and Born charges with their ground state (12 atoms, 60 k-points, further k-points of its own for the field's response): 31 s on 16 vCPUs (Intel Xeon).", "pydefect, finite-size charge corrections, 47 runs: 2 to 3 s each on 4 vCPUs, summing to 96 s.", "Its runs, timed or not, include those on the perfect crystal, and the semilocal search for the defect's structures."]}}